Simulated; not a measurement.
{"series": "Wet etching by HF, with 6 further water molecules: Si–OSiH₃, with OH or F on the centre", "what_changes": "the number of F groups on the centre", "about": "These values are gathered from the members' own records, and the series may have further members that aren't given here. A pair of members is compared in the methods that have both. The methods disagree on it if two put it in opposite orders, each by more than any stated margin, and it's otherwise too close to tell if one is within that margin. Signs are counted likewise. A percentage is null where the mean size is within the margin. Agreement between methods doesn't show that they're right.", "quantities": [{"quantity": "the free-energy barrier at 25 °C, in kJ/mol, as the largest rise from the separate reactants, their complex or an intermediate", "methods_and_checks": ["Each cluster is a free molecule, whose name gives the bond that breaks after a dash, or as atoms 1 and 2 of its SMILES, and one step's rate isn't a film's etch rate. The functionals' values are def2-TZVPD single points by PySCF 2.15.1, in SMD water unless another continuum is named, on B3LYP-D4's structures, which a learned potential proposed, and with B3LYP-D4's vibrations. Any CCSD(T) is Psi4 1.11's DLPNO, with MP2's correction to the basis limit and ωB97M-V's solvation. The separate reactants are the cluster alone, and the etchant with its waters, each at 1 mol/L but for water, which is pure. Every method's barrier is along the path whose top is the lowest found by ωB97M-V, though it may start from a minimum beside that path, and every method's highest free energy is on that same path, which needn't be the lowest by the other methods. These calculations missed their check against measurements. ωB97M-V's barriers are 13 kJ/mol (17%) off on average for molecules in water, and order 49 of 53 clearly different pairs rightly, but its differences are about as far off as the measured ones are large. Against films' etch rates it's 27 kJ/mol (30%) off for Si, Ge and their compounds, and 44 (54%) too low for metals' oxides. It orders only 24 of 35 clear pairs of films rightly, and wrongly makes nitride faster than silica in dilute HF, and Ge slower than Si in H₂O₂."], "members": [{"member": "Si(OH)₃–OSiH₃", "note": "Associative.", "ωB97M-V": 56.1, "PBE0-D3(BJ)": 59.6, "r²SCAN-D4": 47.7, "LC-ωPBE-D3(BJ)": 63.4, "ωB97M-V in C-PCM": 67.7}, {"member": "Si(OH)₂F–OSiH₃", "note": "Associative.", "ωB97M-V": 33.9, "PBE0-D3(BJ)": 39.8, "r²SCAN-D4": 32.4, "LC-ωPBE-D3(BJ)": 42.4, "ωB97M-V in C-PCM": 45.6}, {"member": "Si(OH)F₂–OSiH₃", "note": "Associative.", "ωB97M-V": 35.7, "PBE0-D3(BJ)": 42.7, "r²SCAN-D4": 38.7, "LC-ωPBE-D3(BJ)": 46.6, "ωB97M-V in C-PCM": 41.9}, {"member": "SiF₃–OSiH₃", "note": "Associative. Its record lists a doubt.", "ωB97M-V": 31.9, "PBE0-D3(BJ)": 34.6, "r²SCAN-D4": 26.3, "LC-ωPBE-D3(BJ)": 34.1, "ωB97M-V in C-PCM": 47.8}], "agreement": {"margin": 4.0, "all methods": {"on_each_member's_sign": {"agree": 4, "disagree": 0}, "on_each_pair's_order": {"agree": 3, "disagree": 1, "too_close_to_tell": 2}}, "PBE0-D3(BJ) against ωB97M-V": {"on_each_member's_sign": {"agree": 4, "disagree": 0}, "on_each_pair's_order": {"agree": 3, "disagree": 0, "too_close_to_tell": 3}, "mean_difference": 4.78, "mean_absolute_difference_as_percent_of_the_mean_size": 12.1, "mean_absolute_difference_in_changes_between_members_as_percent_of_their_mean_size": 20.6}, "r²SCAN-D4 against ωB97M-V": {"on_each_member's_sign": {"agree": 4, "disagree": 0}, "on_each_pair's_order": {"agree": 3, "disagree": 0, "too_close_to_tell": 3}, "mean_difference": -3.12, "mean_absolute_difference_as_percent_of_the_mean_size": 11.7, "mean_absolute_difference_in_changes_between_members_as_percent_of_their_mean_size": 51.5}, "LC-ωPBE-D3(BJ) against ωB97M-V": {"on_each_member's_sign": {"agree": 4, "disagree": 0}, "on_each_pair's_order": {"agree": 3, "disagree": 0, "too_close_to_tell": 3}, "mean_difference": 7.22, "mean_absolute_difference_as_percent_of_the_mean_size": 18.3, "mean_absolute_difference_in_changes_between_members_as_percent_of_their_mean_size": 36.7}, "ωB97M-V in C-PCM against ωB97M-V": {"on_each_member's_sign": {"agree": 4, "disagree": 0}, "on_each_pair's_order": {"agree": 3, "disagree": 0, "too_close_to_tell": 3}, "mean_difference": 11.3, "mean_absolute_difference_as_percent_of_the_mean_size": 28.8, "mean_absolute_difference_in_changes_between_members_as_percent_of_their_mean_size": 39.2}}}, {"quantity": "the path's highest free energy above the separate reactants at 25 °C, in kJ/mol", "methods_and_checks": ["Each cluster is a free molecule, whose name gives the bond that breaks after a dash, or as atoms 1 and 2 of its SMILES, and one step's rate isn't a film's etch rate. The functionals' values are def2-TZVPD single points by PySCF 2.15.1, in SMD water unless another continuum is named, on B3LYP-D4's structures, which a learned potential proposed, and with B3LYP-D4's vibrations. Any CCSD(T) is Psi4 1.11's DLPNO, with MP2's correction to the basis limit and ωB97M-V's solvation. The separate reactants are the cluster alone, and the etchant with its waters, each at 1 mol/L but for water, which is pure. Every method's barrier is along the path whose top is the lowest found by ωB97M-V, though it may start from a minimum beside that path, and every method's highest free energy is on that same path, which needn't be the lowest by the other methods. These calculations missed their check against measurements. ωB97M-V's barriers are 13 kJ/mol (17%) off on average for molecules in water, and order 49 of 53 clearly different pairs rightly, but its differences are about as far off as the measured ones are large. Against films' etch rates it's 27 kJ/mol (30%) off for Si, Ge and their compounds, and 44 (54%) too low for metals' oxides. It orders only 24 of 35 clear pairs of films rightly, and wrongly makes nitride faster than silica in dilute HF, and Ge slower than Si in H₂O₂."], "members": [{"member": "Si(OH)₃–OSiH₃", "ωB97M-V": 56.1, "PBE0-D3(BJ)": 59.6, "r²SCAN-D4": 47.7, "LC-ωPBE-D3(BJ)": 63.4, "ωB97M-V in C-PCM": 67.7}, {"member": "Si(OH)₂F–OSiH₃", "ωB97M-V": 33.9, "PBE0-D3(BJ)": 39.8, "r²SCAN-D4": 32.4, "LC-ωPBE-D3(BJ)": 42.4, "ωB97M-V in C-PCM": 45.6}, {"member": "Si(OH)F₂–OSiH₃", "ωB97M-V": 35.7, "PBE0-D3(BJ)": 42.7, "r²SCAN-D4": 34.3, "LC-ωPBE-D3(BJ)": 46.6, "ωB97M-V in C-PCM": 41.9}, {"member": "SiF₃–OSiH₃", "ωB97M-V": 31.9, "PBE0-D3(BJ)": 34.6, "r²SCAN-D4": 26.3, "LC-ωPBE-D3(BJ)": 34.1, "ωB97M-V in C-PCM": 47.8}], "agreement": {"margin": 4.0, "all methods": {"on_each_member's_sign": {"agree": 4, "disagree": 0}, "on_each_pair's_order": {"agree": 3, "disagree": 1, "too_close_to_tell": 2}}, "PBE0-D3(BJ) against ωB97M-V": {"on_each_member's_sign": {"agree": 4, "disagree": 0}, "on_each_pair's_order": {"agree": 3, "disagree": 0, "too_close_to_tell": 3}, "mean_difference": 4.78, "mean_absolute_difference_as_percent_of_the_mean_size": 12.1, "mean_absolute_difference_in_changes_between_members_as_percent_of_their_mean_size": 20.6}, "r²SCAN-D4 against ωB97M-V": {"on_each_member's_sign": {"agree": 4, "disagree": 0}, "on_each_pair's_order": {"agree": 3, "disagree": 0, "too_close_to_tell": 3}, "mean_difference": -4.23, "mean_absolute_difference_as_percent_of_the_mean_size": 10.7, "mean_absolute_difference_in_changes_between_members_as_percent_of_their_mean_size": 33.7}, "LC-ωPBE-D3(BJ) against ωB97M-V": {"on_each_member's_sign": {"agree": 4, "disagree": 0}, "on_each_pair's_order": {"agree": 3, "disagree": 0, "too_close_to_tell": 3}, "mean_difference": 7.22, "mean_absolute_difference_as_percent_of_the_mean_size": 18.3, "mean_absolute_difference_in_changes_between_members_as_percent_of_their_mean_size": 36.7}, "ωB97M-V in C-PCM against ωB97M-V": {"on_each_member's_sign": {"agree": 4, "disagree": 0}, "on_each_pair's_order": {"agree": 3, "disagree": 0, "too_close_to_tell": 3}, "mean_difference": 11.3, "mean_absolute_difference_as_percent_of_the_mean_size": 28.8, "mean_absolute_difference_in_changes_between_members_as_percent_of_their_mean_size": 39.2}}}, {"quantity": "the free energy of the whole reaction with the neutral reagent, between separate molecules with no explicit water at 25 °C, in kJ/mol", "methods_and_checks": ["Each cluster is a free molecule, whose name gives the bond that breaks after a dash, or as atoms 1 and 2 of its SMILES, and one step's rate isn't a film's etch rate. The functionals' values are def2-TZVPD single points by PySCF 2.15.1, in SMD water unless another continuum is named, on B3LYP-D4's structures, which a learned potential proposed, and with B3LYP-D4's vibrations. Any CCSD(T) is Psi4 1.11's DLPNO, with MP2's correction to the basis limit and ωB97M-V's solvation. The separate reactants are the cluster alone, and the etchant with its waters, each at 1 mol/L but for water, which is pure.", "Against eight measured equilibria, ωB97M-V's net reactions are 28 kJ/mol (109%) too favourable for the four in which HF replaces a borate's OH, and 6 (47%) off on average for the rest.", "Against the NBS tables (Wagman et al., J. Phys. Chem. Ref. Data 11, Suppl. 2, 1982), ωB97M-V in SMD hydrates a lone HF 14 kJ/mol (43%) too weakly, and a water 4 kJ/mol (16%) too strongly, which by itself makes the side with HF too high."], "members": [{"member": "Si(OH)₃–OSiH₃", "ωB97M-V": -29.5, "PBE0-D3(BJ)": -27.8, "r²SCAN-D4": -32.4, "LC-ωPBE-D3(BJ)": -26.5, "CCSD(T)": -28.0, "ωB97M-V in C-PCM": -26.4}, {"member": "Si(OH)₂F–OSiH₃", "ωB97M-V": -25.3, "PBE0-D3(BJ)": -23.9, "r²SCAN-D4": -28.9, "LC-ωPBE-D3(BJ)": -22.0, "CCSD(T)": -24.2, "ωB97M-V in C-PCM": -21.9}, {"member": "Si(OH)F₂–OSiH₃", "ωB97M-V": -18.7, "PBE0-D3(BJ)": -17.5, "r²SCAN-D4": -22.7, "LC-ωPBE-D3(BJ)": -14.8, "CCSD(T)": -18.5, "ωB97M-V in C-PCM": -15.3}, {"member": "SiF₃–OSiH₃", "ωB97M-V": -10.3, "PBE0-D3(BJ)": -9.0, "r²SCAN-D4": -14.7, "LC-ωPBE-D3(BJ)": -5.9, "CCSD(T)": -10.4, "ωB97M-V in C-PCM": -7.1}], "agreement": {"margin": 4.0, "all methods": {"on_each_member's_sign": {"agree": 4, "disagree": 0}, "on_each_pair's_order": {"agree": 5, "disagree": 0, "too_close_to_tell": 1}}, "PBE0-D3(BJ) against ωB97M-V": {"on_each_member's_sign": {"agree": 4, "disagree": 0}, "on_each_pair's_order": {"agree": 5, "disagree": 0, "too_close_to_tell": 1}, "mean_difference": 1.4, "mean_absolute_difference_as_percent_of_the_mean_size": 6.7, "mean_absolute_difference_in_changes_between_members_as_percent_of_their_mean_size": 2.5}, "r²SCAN-D4 against ωB97M-V": {"on_each_member's_sign": {"agree": 4, "disagree": 0}, "on_each_pair's_order": {"agree": 5, "disagree": 0, "too_close_to_tell": 1}, "mean_difference": -3.72, "mean_absolute_difference_as_percent_of_the_mean_size": 17.8, "mean_absolute_difference_in_changes_between_members_as_percent_of_their_mean_size": 7.6}, "LC-ωPBE-D3(BJ) against ωB97M-V": {"on_each_member's_sign": {"agree": 4, "disagree": 0}, "on_each_pair's_order": {"agree": 6, "disagree": 0}, "mean_difference": 3.65, "mean_absolute_difference_as_percent_of_the_mean_size": 17.4, "mean_absolute_difference_in_changes_between_members_as_percent_of_their_mean_size": 7.5}, "CCSD(T) against ωB97M-V": {"on_each_member's_sign": {"agree": 4, "disagree": 0}, "on_each_pair's_order": {"agree": 5, "disagree": 0, "too_close_to_tell": 1}, "mean_difference": 0.675, "mean_absolute_difference_as_percent_of_the_mean_size": 3.5, "mean_absolute_difference_in_changes_between_members_as_percent_of_their_mean_size": 8.9}, "ωB97M-V in C-PCM against ωB97M-V": {"on_each_member's_sign": {"agree": 4, "disagree": 0}, "on_each_pair's_order": {"agree": 6, "disagree": 0}, "mean_difference": 3.28, "mean_absolute_difference_as_percent_of_the_mean_size": 15.6, "mean_absolute_difference_in_changes_between_members_as_percent_of_their_mean_size": 1.7}}}]}